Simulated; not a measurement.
{"formula": "Li2Fe(CO3)2", "space_group": "P2_1/c", "property": "refractive index and optical absorption", "method": {"name": "r²SCAN+U by independent particles, moved to HSE06's gap, without excitons, local fields, phonons or spin–orbit coupling", "program": "dft", "known_error": "We have no test on magnets, and in our tests on 54 other crystals with direct gaps over 1.2 eV, it missed the refractive index measured below the gap by 3% on average."}, "notes": ["In a magnet one shift for all transitions is crude, and those within an ion's own shell, which colour many such crystals, are missing.", "The onsets share the error of HSE06's gap. In our tests on 44 magnetic insulators of 3d metals, HSE06 missed the measured gap, mostly an edge of absorption, by 0.7 eV on average, and was usually too wide.", "The remaining notes are on the crystal's structure and ground state.", "In our tests on oxides, the gap in r²SCAN with a U missed measured ones by 0.5 eV on average, and was about as often too wide as too narrow.", "r²SCAN+U can choose the wrong magnetic order, or give one to a crystal that really has none."], "structure": {"cell": {"a": 5.179, "b": 7.484, "c": 7.904, "beta": 111.93}, "sites": [["Li", "4e", 0.435, 0.1415, 0.8473], ["Fe", "2a", 0, 0, 0], ["C", "4e", 0.1315, 0.713, 0.2856], ["O", "4e", 0.1143, 0.218, 0.2135], ["O", "4e", 0.2194, 0.6778, 0.6946], ["O", "4e", 0.2995, 0.592, 0.3845]], "relaxed_in": "r²SCAN+U (U = 2.5 eV on Fe)", "starting_structure": "a calculated one from the Alexandria database"}, "values": {"refractive_index_at_long_wavelengths": 1.54, "electronic_permittivity": 2.37, "refractive_index_at_589_nm": 1.56, "refractive_index_at_589_nm_by_polarisation": {"at 33° from c": 1.51, "along b": 1.55, "at 11° from a": 1.61}, "birefringence_at_long_wavelengths": 0.096, "birefringence_at_589_nm": 0.101, "abbe_number": 48, "onset_of_direct_absorption_at_1_per_μm_eV": 5.67, "onset_above_band_gap_eV": 1.42, "onset_of_direct_absorption_at_10_per_μm_eV": 6.59, "direct_absorption_at_589_nm_per_μm": 0, "efficiency_of_an_ideal_solar_cell_0.5_μm_thick_by_direct_absorption_percent": 0.0}, "ground_state": {"method": "r²SCAN+U", "program": "dft", "energy_above_hull_meV_per_atom": 53, "magnetic_order": "antiferromagnetic"}, "notes_on_the_results": {"notes": ["Every transition is moved up by 0.70 eV, which makes the least direct gap 4.27 eV, as in HSE06. The band gap in HSE06 is 4.25 eV, and without phonons nothing is absorbed between the two.", "The transition across r²SCAN+U's least direct gap, at Γ, is forbidden or nearly so: its Kane energy 2|p|²/m is under 0.01 eV. No transition at that point up to 3.0 eV higher has a mean Kane energy of 1 eV.", "Direct absorption that is under 1 per μm, but can still matter in a thick piece, begins at the least direct gap of 4.27 eV.", "Some polarisation reaches 1 per μm at 5.11 eV, and at 5.89 eV all of them do, a spread of 0.77 eV. The first polarisation lies at 9° from a and the last at 5° from a, 4° apart. In between, the strongest absorption falls back to 0.33 per μm, at 5.33 eV.", "Up to 11 eV, the mean ε₂, smoothed by 0.1 eV, has peaks of 0.28 at 5.9 eV, 0.93 at 7.1 eV and 4.6 at 8.7 eV."]}, "run_times": {"this_property": ["HSE06 single point with band energies (22 atoms, 20 k-points, bands at 6 k-points, spin-polarised): 88 s on 16 vCPUs (Intel Xeon).", "r²SCAN+U single point with independent-particle optics (22 atoms, 144 k-points, 72-point k-mesh for the optics, 139 bands, k·p interpolation between the k-points, spin-polarised): 1.7 min on 16 vCPUs (Intel Xeon).", "r²SCAN+U single point with independent-particle optics (22 atoms, 144 k-points, 1 k-point for the optics, 47 empty bands, spin-polarised): 2.5 min on 16 vCPUs (Intel Xeon).", "Together these used 91 vCPU-minutes."]}}